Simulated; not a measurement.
{"formula": "Sc6SbSe3", "space_group": "P2_1/m", "property": "orbital make-up of the electronic states", "method": {"name": "r²SCAN, with Löwdin's projections of the states", "program": "our DFT code", "known_error": "In our tests on 61 crystals, our DFT code and VASP agreed within 0.05 eV on a centre and 1 point on a share nine times in ten, but another choice of orbitals often changes a share by 10 to 60% of itself, and typically moves a centre by 0.1 eV, or by 0.3 for an early metal's d and 0.7 for a metal's p."}, "notes": ["Our DFT code projects the states on free atoms' orbitals, made orthogonal by Löwdin's method, and our own script averages over energy, so counts and shares are approximate.", "A shell's centre is the mean energy of the middle 80% of its filled states, over all its element's atoms, and its marks are the means around their 10% and 90% points. Its count includes its share of the bonds, so a formally empty shell has one too.", "Energies are from the Fermi level, and states are counted down to −17 eV. A shell may have gaps between its marks, so its centre is a mean and needn't be a level. Weight in a distant band can pull a mark far out, and the centre too.", "Densities of states are of both spins, and are converged to about 5%, except beside narrow peaks and in dips. Those at the Fermi level are averaged over about 0.1 eV, so beside a steep edge they take in its tail.", "The rest of the states lies in shells that aren't named, such as most elements' outer s, or in no orbital, as between the atoms. Most metals' empty p shells aren't projected on, so their neighbours' counts and shares take in part of that weight.", "The d shell of Sc is wide enough to take in part of the neighbours' states, so its weight in the filled states and at the Fermi level can be too high.", "These states are calculated without spin–orbit coupling, which would split Sb 5p and Se 4p."], "structure": {"cell": {"a": 11.295, "b": 3.846, "c": 11.436, "beta": 115.77}, "sites": [["Sc", "2e", 0.0518, 0.25, 0.4128], ["Sc", "2e", 0.138, 0.25, 0.9875], ["Sc", "2e", 0.4022, 0.25, 0.5351], ["Sc", "2e", 0.5685, 0.25, 0.9113], ["Sc", "2e", 0.7057, 0.25, 0.2728], ["Sc", "2e", 0.7813, 0.25, 0.753], ["Sb", "2e", 0.4231, 0.25, 0.2772], ["Se", "2e", 0.029, 0.25, 0.1622], ["Se", "2e", 0.3274, 0.25, 0.9054], ["Se", "2e", 0.7754, 0.25, 0.524]], "relaxed_in": "r²SCAN", "starting_structure": "a calculated one from the Alexandria database"}, "values": {"filled_shells": {"Sc 3d": {"electrons_per_atom": 2.0, "centre_eV": -1.97, "lower_mark_eV": -6.7, "upper_mark_eV": -0.2}, "Sb 5s": {"electrons_per_atom": 1.5, "centre_eV": -10.15, "lower_mark_eV": -10.6, "upper_mark_eV": -8.6}, "Sb 5p": {"electrons_per_atom": 3.9, "centre_eV": -3.31, "lower_mark_eV": -5.1, "upper_mark_eV": -2.1}, "Se 4p": {"electrons_per_atom": 4.7, "centre_eV": -5.06, "lower_mark_eV": -6.1, "upper_mark_eV": -3.9}}, "states_at_the_fermi_level_per_eV_per_atom": 0.61, "mean_states_per_eV_per_atom_in_ranges_from_the_fermi_level": {"−1.5 to 0 eV": 0.61, "−0.3 to 0 eV": 0.76, "0 to 0.3 eV": 0.57, "0 to 1.5 eV": 0.87}, "shares_at_the_fermi_level_percent": {"Sc 3d": 85, "Se 4p": 2, "Sb 5p": 1, "the rest": 11}, "states_at_the_fermi_level_per_eV_per_atom_of_its_element": {"Sc 3d": 0.87, "Sb 5s": 0.007, "Sb 5p": 0.052, "Se 4p": 0.049}}, "ground_state": {"method": "r²SCAN", "program": "our DFT code", "energy_above_hull_meV_per_atom": 94, "magnetic_order": "none"}, "notes_on_the_results": {"notes": ["Within 1.5 eV of the Fermi level the density of states, per eV and atom and averaged over about 0.1 eV, is highest (1.28) at +1.40 eV. Within 1.5 eV of the Fermi level it is lowest (0.072) at −1.30 eV."]}, "run_times": {"this_property": ["Our DFT code, r²SCAN single point with density of states (20 atoms, 144 k-points, 833-point k-mesh for the density of states): 2.1 min on 16 vCPUs (AMD EPYC)."]}}